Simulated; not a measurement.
{"what": "Modifying a surface, as before an etch: added HBr, on bare α-MoO₃(010)", "coverage": "4 HBr molecules in the cell, which is 3.1 per nm², or 4/9 for each (1×1) cell of the unreconstructed face", "series": "The coverage changes, through 1, 2, 4, 7, 9 and 14 in the cell.", "method": "Plane-wave PAW DFT in our DFT code, with a smooth cutoff centred on 570 eV, a Γ-centred 2×2 mesh, a dipole correction, and Gaussian smearing of 0.02 eV, extrapolated to zero. Slabs and gases were relaxed in r²SCAN+rVV10. RPBE, rev-vdW-DF2 and HSE06 are single points on the r²SCAN+rVV10 structures and lattice, and of those only rev-vdW-DF2 has dispersion. The cell keeps the untreated lattice, so a modified layer can be strained. Energies have no zero-point, thermal or spin–orbit terms, and none is a barrier. Each slab's energy had a search for lower electronic states, spin-polarised ones included (a lighter one in HSE06). Each gas is the lowest of a few shapes, in each functional's own lowest spin, which needn't be the measured ground state.", "starting_surface": "Mo₁₈O₅₄, over 129.2 Å². The slab was cut from the bulk crystal, with one double layer of octahedra, of which the lower Mo and two in three of their O are held. The face's indices are those of the setting Pbnm. The slab is one sheet, which is too thin for a step that removes Mo.", "search": "Basin hopping with short anneals, on the learned potentials PET-MAD-XS and PET-MAD-S (1.6), which have no spin, tried 7,037 structures, with the added atoms on the surface, in its bonds and beneath it. From the lowest, 200 more were tried on another learned potential. The lowest structures at a neighbouring coverage (after a further search) and with other added elements were also tried here, first on a learned potential. The surface's own atoms could move, but none was added or lost. A structure didn't count if a molecule had come off (but for a hydride that hydrogen bonds hold), if two like added atoms had bonded, if one lay among the held atoms, or if it stood over 6 Å above the starting top. DFT calculated 20 of them and relaxed 13, with PET-MAD-S choosing the optimiser's steps. The lowest in this cell needn't be the real surface's form, nor one that it can reach.", "known_errors": "This surface's values haven't been checked against measurements. On elemental metals, r²SCAN+rVV10 overbound 14 measured adatoms by a mean 12% of their bonds (0.41 eV), and RPBE erred by 5%. Against nine measured enthalpies of reactions among main-group gases, the bare electronic energies were off by a mean 2% (0.16 eV) in r²SCAN+rVV10, 8% in RPBE, 5% in rev-vdW-DF2 and 2% in HSE06. Against four of tungsten's fluorides, which also lack spin–orbit coupling, r²SCAN+rVV10 overbound by a mean 7% (0.9 eV). Removal energies haven't been checked against measurements, and aren't etch rates. They can jump by several eV between coverages, with how well the hole heals. Of about 1,600 whose remaining atoms another calculation also reached, a fifth were over 10% lower with the rest in its lowest known form. RPBE's removal energies can be far below the others'. In one test each on Si, TiN and HfO₂, relaxing the slabs in RPBE at its own volume raised them by 1, 5 and 19% (up to 0.65 eV), which closed under a fifth of that difference. A second search, twice as hard and from another seed, ended over 0.05 eV a cell above or below the first in 3 of 78 plain overlayers, and in 33 of 76 rebuilt layers. Those 33 differed by a median 3% of the mean reaction energy (0.04 eV), and four by over 10%. On the same structures and one k-point, VASP differed from our DFT code by a mean 0.7% in both 173 reaction energies (0.01 eV) and 100 removal energies (0.03 eV). Lower structures can still have been missed. A rebuilt layer's shift of levels depends on the structure that its search ended in, which all the methods share. In 76 such layers a second search moved it by a mean 22% (0.24 eV) in r²SCAN+rVV10, and by up to 2 eV, with a change of sign. It moved 78 plain overlayers' shifts by a mean 4%, and seven of those by 0.05 to 0.5 eV.", "lowest_structure_in_r²SCAN+rVV10": "Back bonds broken in the cell: 5. Added atoms that lie beneath a neighbour, other than H on N, O or a halogen: 2. Atoms other than H, N, O, S and halogens that lie over 1.2 Å from the starting places that they best match: 1 Mo (up to 5.1 Å; 1 lifted by over 1.5 Å, and at most 4.0). Still whole: 0 of the 4 HBr. Formed, and still on the surface: 1 H₂O (1 bonded to an atom of the surface).", "reaction_energies_eV (negative is downhill)": [{"reaction": "HBr(g) → HBr(surface, split or whole)", "mean_from_the_starting_surface": {"r²SCAN+rVV10": -0.43, "RPBE": -0.06, "rev-vdW-DF2": -0.36, "HSE06": -0.24}, "methods_on_its_sign": "they agree", "mean_from_2_to_4_in_the_cell": {"r²SCAN+rVV10": -0.63, "RPBE": -0.25, "rev-vdW-DF2": -0.55, "HSE06": -0.48}}], "taking_off_an_atom": {"about": "The energy to take one atom of the surface into the gas, alone or with ligands from within 5 Å. PET-MAD-S ranked up to 12 unlike atoms that have enough within that reach, mostly with only their own and the nearest others, and DFT relaxed what the easiest of those left behind. That had no further search, so each value is an upper bound on its reaction's energy in this cell. A lone atom was taken from a modified site. Bonds and moves are net changes, since a like atom can drop into the hole. Only these products were tried.", "from_this_surface": [{"leaves_as": "H₂O(g)", "its_unpaired_electrons_in_r²SCAN+rVV10": 0, "energy_eV": {"r²SCAN+rVV10": 1.49, "RPBE": 0.47, "rev-vdW-DF2": 1.32, "HSE06": 0.99}, "methods_on_the_sign": "they agree", "bonds_cut": {"Mo–O": 1}, "its_ligands": "It had 2 of its 2 ligands already.", "atoms_tried": 4, "largest_move_of_the_rest_Å": 0.52}]}, "the_modified_layer": {"about": "All in r²SCAN+rVV10, as means over each group. For the surface's own atoms, two numbers are the values before and after the modification. Bonds are judged by distance. A back bond joins two of the starting surface's atoms, other than H and terminal groups, and counts as broken once it's 25% longer or another atom has gone into it. ICOHP (more negative for a stronger covalent bond, and not a bond energy) and the bond order ICOBI come from our DFT code's own, still provisional projection, and compare only between bonds of the same elements. Bader's charges are left out where their basins are in doubt. Löwdin's depend on the projection, and show only trends.", "added_atoms": [{"atoms": "2 Br, bonded to 1 Mo, with at least one of those over 0.6 Å above it", "height_over_those_Å": -0.84, "Bader_charge_e": -0.43, "Löwdin_charge_e": -0.3, "Br–Mo": {"length_Å": 2.538, "range_Å": [2.48, 2.6], "ICOHP_eV": -3.3, "ICOBI": 0.73}}, {"atoms": "2 Br, bonded to 1 Mo", "height_over_those_Å": 1.14, "Bader_charge_e": -0.31, "Löwdin_charge_e": -0.11, "Br–Mo": {"length_Å": 2.409, "range_Å": [2.37, 2.45], "ICOHP_eV": -4.39, "ICOBI": 0.99}}, {"atoms": "4 H, bonded to 1 O", "height_over_those_Å": 0.04, "Bader_charge_e": 0.65, "Löwdin_charge_e": 0.4, "H–O": {"length_Å": 0.984, "ICOHP_eV": -9.31, "ICOBI": 0.71}}], "lowest_and_highest_added_atom_over_the_starting_top_Å": [-1.95, 4.59], "mean_distance_to_the_nearest_like_added_atom_Å": {"H": 1.89, "Br": 3.45}, "the_surface's_atoms": [{"atoms": "1 lifted Mo, bonded to 4 Br of the added atoms", "rise_Å": 3.95, "Bader_charge_e": [2.8, 2.2], "change_of_Löwdin_charge_e": -0.52, "back_bonds_an_atom": {"before": 4.0, "kept": 0.0, "broken": 4.0}}, {"atoms": "2 O, bonded to 1 H of the added atoms", "rise_Å": 0.03, "Bader_charge_e": [-1.13, -1.22], "change_of_Löwdin_charge_e": 0.0, "back_bonds_an_atom": {"before": 2.0, "kept": 1.0, "broken": 1.0, "new": {"Mo": 1.0}}, "kept_back_bonds": {"to": "Mo", "length_Å": [1.939, 1.981], "ICOHP_eV": [-5.21, -4.66], "ICOBI": [0.685, 0.623]}}, {"atoms": "1 O, bonded to 2 H of the added atoms", "rise_Å": 0.17, "Bader_charge_e": [-0.96, -1.25], "change_of_Löwdin_charge_e": -0.1, "back_bonds_an_atom": {"before": 2.0, "kept": 0.0, "broken": 2.0}}], "broken_back_bonds_in_the_cell": 5}, "levels_eV": {"about": "The edges are the highest filled and lowest empty levels on the mesh, from the vacuum over the top face. The whole slab's are often states of its untreated back, so the upper half's take only levels with a third or more of their weight above about the starting slab's middle, and can jump by 1 eV or more as a level crosses that share. They are a thin slab's, which may be surface states, and aren't the bulk's ionisation energy or electron affinity.", "edges": {"r²SCAN+rVV10": {"before": {"whole_slab": [-8.9, -6.58], "upper_half": [-8.9, -6.58]}, "after": {"whole_slab": [-6.72, -6.41], "upper_half": [-6.72, -6.41]}}, "HSE06": {"before": {"whole_slab": [-9.62, -6.35], "upper_half": [-9.62, -6.35]}, "after": {"whole_slab": [-7.2, -6.21], "upper_half": [-7.2, -6.21]}}}, "rise_of_the_vacuum_level_over_the_held_atoms'_potential": {"r²SCAN+rVV10": -0.39, "RPBE": -0.36, "rev-vdW-DF2": -0.42, "HSE06": -0.35}}, "other_structures": {"others_that_r²SCAN+rVV10_relaxed_to_within_0.01_to_0.2_eV_a_cell": 1, "some_with_other_sites_or_bonds (which needn't be the next lowest)": [{"r²SCAN+rVV10_energy_above_this_one_eV_a_cell": 1.65, "added_atoms": "4 Br held by hydrogen bonds alone; 4 H bonded to 1 O. Broken bonds of the surface's own: 0."}]}, "structure": {"about": "Relaxed in r²SCAN+rVV10, in Cartesian Å, and without its 9 deepest atoms.", "cell": [[11.036, 0.0, 0.0], [0.0, 11.71, 0.0], [0.0, 0.0, 26.0]], "added": ["Br 8.40 6.86 12.82", "Br 6.62 9.09 10.50", "Br 9.94 5.65 9.71", "Br 6.59 5.79 9.65", "H 7.48 2.44 6.38", "H 9.06 2.44 6.37", "H 7.04 4.60 6.29", "H 9.50 4.60 6.27"], "others": ["Mo 8.41 7.43 10.52", "O 9.62 8.57 10.39", "O 8.28 11.42 8.28", "O 8.33 7.85 8.24", "O 4.45 3.96 8.24", "O 1.04 3.96 8.23", "O 4.49 7.96 8.23", "O 4.57 0.13 8.23", "O 0.94 7.96 8.23", "O 0.94 0.13 8.23", "Mo 8.27 11.39 6.62", "Mo 4.56 4.17 6.59", "Mo 0.95 4.17 6.58", "Mo 4.58 8.10 6.58", "Mo 4.60 0.29 6.57", "Mo 0.91 8.10 6.57", "Mo 0.91 0.29 6.57", "Mo 8.27 7.54 6.57", "O 8.27 1.87 6.51", "O 8.29 5.82 6.48", "O 4.61 5.91 6.40", "O 0.89 5.91 6.40", "O 4.61 2.02 6.34", "O 4.60 9.83 6.33", "O 0.91 9.84 6.33", "O 0.89 2.03 6.33", "O 8.27 9.69 6.25", "O 6.44 11.71 6.08", "O 6.43 7.78 6.08", "O 10.10 11.71 6.07", "O 6.44 3.85 6.07", "O 10.10 3.85 6.06", "O 2.75 0.00 6.04", "O 10.12 7.78 6.03", "O 2.75 7.78 6.02", "O 2.75 3.88 6.00", "O 8.27 7.75 4.24", "O 4.58 3.91 4.21", "O 0.93 3.91 4.21", "O 4.59 11.70 4.21", "O 0.91 11.70 4.21", "O 4.60 7.80 4.20", "O 8.27 11.67 4.20", "O 0.91 7.80 4.19", "O 8.27 3.88 4.06", "O 2.75 1.87 3.88", "O 2.75 5.77 3.88", "O 2.75 9.67 3.88", "O 6.43 1.87 3.88", "O 6.43 5.77 3.88", "O 6.43 9.67 3.88", "O 10.11 1.87 3.88", "O 10.11 5.77 3.88", "O 10.11 9.67 3.88", "Mo 2.75 3.60 3.66", "Mo 2.75 7.51 3.66", "Mo 2.75 11.41 3.66", "Mo 6.43 3.60 3.66", "Mo 6.43 7.51 3.66", "Mo 6.43 11.41 3.66", "Mo 10.11 3.60 3.66", "Mo 10.11 7.51 3.66", "Mo 10.11 11.41 3.66"]}, "run_times": ["r²SCAN+rVV10 relaxation of the starting surface in our DFT code, with other functionals' single points (72 atoms): 564 s on 16 vCPUs (AMD EPYC).", "r²SCAN+rVV10 relaxations of a gas in our DFT code, with other functionals' single points, 2 runs (2 to 3 atoms): 320 to 800 s each on 8 vCPUs (AMD EPYC).", "relaxations with the treatment undone, on the learned potential PET-MAD-S (1.6): 23 s on 16 vCPUs (AMD EPYC 9755).", "HSE06 single points in our DFT code, from r²SCAN+rVV10's states (72 atoms): 723 s on 32 vCPUs (AMD EPYC 9755).", "basin hopping on the learned potentials PET-MAD-XS and PET-MAD-S (1.6), 3 runs (80 atoms): 1,232 to 1,996 s each on 16 vCPUs (AMD EPYC, Intel Xeon).", "random changes to structures, with no calculation: 7 s on 4 vCPUs (Intel Xeon).", "relaxations with a learned potential, and not DFT, 2 runs (80 atoms): 4 to 42 s each on one shared H100.", "r²SCAN+rVV10 relaxations of a coverage's candidates in our DFT code, with other functionals' single points (80 atoms): 3,247 s on 16 vCPUs (AMD EPYC).", "r²SCAN+rVV10 relaxations of the surfaces that products leave behind, in our DFT code, with other functionals' single points (77 atoms): 1,339 s on 16 vCPUs (Intel Xeon).", "HSE06 single points in our DFT code, from r²SCAN+rVV10's states (80 atoms): 62 s on one H100."]}